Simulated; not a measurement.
{"formula": "Mg2MnIr5B2", "space_group": "P4/mbm", "property": "relaxed structure and formation energy", "method": {"name": "r²SCAN", "program": "our DFT code", "known_error": "On magnetic metals in our tests, it missed measured formation enthalpies by 0.08 eV per atom and volumes by 2% on average. Its competing phases and elements may have used one too. Put on one zero, their energies agreed within 0.13 meV per atom in nine of ten, but about one magnetic run in fifty ended in another state."}, "notes": ["A learned potential took the relaxation's first steps, and DFT finished it. No distortion of lower symmetry was looked for, except any that an order of spins or orbitals brings, so the crystal may be unstable against one.", "The values with spin–orbit coupling rest on a further run, with no atom moved and the spins started along c. All the others leave it out. In our tests on six compounds, our DFT code and VASP differed by 0.01 eV per atom on average in the coupling's effect on the formation energy.", "The hull is built from a list of measured and predicted phases of these elements, in the same method. Most of those were relaxed by a learned potential and then loosely by DFT, which in a few left the potential's cell as it was.", "In our tests the cohesive energies of 22 transition metals missed by 0.4 eV per atom on average, and a compound carries its elements' errors in proportion.", "The states at the Fermi level are averaged over about 0.1 eV.", "A label such as Ir1 counts that element's sites, in the structure's order.", "Our list of phases has no other structure of this formula, so none was compared.", "r²SCAN can give a metal moments that are too large, or that the real one lacks, and can choose the wrong order."], "values": {"formation_energy_eV_per_atom": -0.527, "energy_above_hull_meV_per_atom": 0, "cohesive_energy_eV_per_atom": 5.99, "band_gap_eV": 0.0, "states_at_fermi_level_per_eV_per_atom": 0.28, "unenhanced_sommerfeld_coefficient_mJ_per_K2_per_mol_of_atoms": 0.67, "density_g_per_cm3": 13.96, "volume_Å3_per_atom": 12.92, "magnetic_order": "antiferromagnetic", "kind_of_order_is_decided_in_this_method": true, "net_moment_μB_per_formula_unit": 0.0, "formation_energy_with_spin_orbit_eV_per_atom": -0.509, "band_gap_with_spin_orbit_eV": 0.0, "states_at_fermi_level_with_spin_orbit_per_eV_per_atom": 0.26, "dimensions_of_bonding": 3, "is_polar": false, "nearest_neighbours_Å": {"Ir–B": 2.15, "Mn–Ir": 2.59, "Mg–B": 2.64}, "neighbours": {"Mg": "3 B (1 at 2.64 and 2 at 2.89 Å), 10 Ir (2 at 2.77, 4 at 2.81 and 4 at 2.93 Å) and 2 Mg at 2.92 Å", "Mn": "8 Ir at 2.59 Å and 2 Mn at 2.92 Å", "Ir1": "4 B at 2.21 Å, 6 Ir (4 at 2.76 and 2 at 2.92 Å) and 4 Mg at 2.77 Å", "Ir2": "2 B at 2.15 Å (85° apart), 2 Mn at 2.59 Å, 6 Ir at 2.76 to 3.02 Å and 4 Mg (2 at 2.81 and 2 at 2.93 Å)", "B": "6 Ir (4 at 2.15 and 2 at 2.21 Å) and 3 Mg (1 at 2.64 and 2 at 2.89 Å)"}, "shortest_distances_of_other_pairs_Å": {"Mg–Mn": 3.47}, "lowest_mixture_of_other_formulas": [{"formula": "Mg6Ir11B6", "space_group": "Pmmm", "share_of_atoms": 0.767, "formation_energy_eV_per_atom": -0.522, "structure_is_by_analogy": true}, {"formula": "MnIr", "space_group": "P4/mmm", "share_of_atoms": 0.189, "formation_energy_eV_per_atom": -0.471, "structure_is_by_analogy": true}, {"formula": "MnIr7", "space_group": "Fm-3m", "share_of_atoms": 0.044, "formation_energy_eV_per_atom": -0.144, "structure_is_from": "Alexandria"}], "energy_above_that_mixture_meV_per_atom": -31}, "structure": {"cell": {"a": 9.415, "c": 2.915}, "sites": [["Mg", "4g", 0.177, 0.677, 0], ["Mn", "2a", 0, 0, 0], ["Ir", "2c", 0, 0.5, 0.5], ["Ir", "8j", 0.0708, 0.2155, 0.5], ["B", "4g", 0.375, 0.875, 0]], "relaxed_in": "r²SCAN", "before_relaxation": {"source": "a calculated one from the Materials Project", "space_group": "P4/mbm", "cell": {"a": 9.481, "c": 2.93}, "sites": [["Mg", "4g", 0.1762, 0.6762, 0], ["Mn", "2a", 0, 0, 0], ["Ir", "2c", 0, 0.5, 0.5], ["Ir", "8j", 0.0717, 0.2144, 0.5], ["B", "4g", 0.3746, 0.8746, 0]]}}, "notes_on_the_results": {"notes": ["The formation energy is relative to hcp Mg, antiferromagnetic δ-Mn (lower in r²SCAN than its usual form), fcc Ir and α-rhombohedral B.", "The relaxed crystal is itself among the listed phases, one from the Materials Project, and the Materials Project or the COD lists a sample in its space group.", "It has no gap, as the valence and conduction bands overlap, by at least 0.36 eV.", "With spin–orbit coupling it has no gap, as the valence and conduction bands overlap by at least 0.29 eV. Without it there is none, as they overlap by at least 0.36 eV. The two overlaps come from different k-points, so a change in them needn't all be the coupling's."]}, "run_times": {"relaxation_and_ground_state": ["Our DFT code, r²SCAN single point (20 atoms, 32 k-points, spin-polarised): 20 s on 4 vCPUs (AMD EPYC).", "Our DFT code, r²SCAN single point, 15 runs (spin-polarised): from 11 s (20 atoms, 162 k-points, light settings) to 2.7 min (80 atoms, 96 k-points) on 16 vCPUs, summing to 10 min.", "Our DFT code, r²SCAN relaxation, 5 runs (spin-polarised): from 21 s (20 atoms, 144 k-points, 5 steps) to 3.6 min (80 atoms, 96 k-points, 4 steps) on 16 vCPUs (AMD EPYC), summing to 6.6 min.", "Our DFT code, r²SCAN single point with band energies, 3 runs (80 atoms, 96 k-points, spin-polarised): from 3.1 min (bands at 28 k-points) to 3.9 min (bands at 46 k-points) on 16 vCPUs (AMD EPYC), summing to 11 min.", "Our DFT code, r²SCAN single point with density of states (80 atoms, 3×3×3 k-mesh, 6×6×6 k-mesh for the density of states, spin-polarised): 2.0 min on 16 vCPUs (AMD EPYC).", "Our DFT code, r²SCAN+SOC single point with density of states (80 atoms, 3×3×3 k-mesh, 6×6×6 k-mesh for the density of states): 2.2 h on 16 vCPUs (AMD EPYC).", "Our DFT code, r²SCAN+SOC single point with band energies (80 atoms, 3×3×3 k-mesh, bands at 12 k-points): 85 min on 16 vCPUs (AMD EPYC).", "Together these used 66 vCPU-hours."]}}